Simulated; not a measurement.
{"formula": "Sn(BF4)F", "space_group": "Cc", "property": "refractive index and optical absorption", "method": {"name": "r²SCAN+rVV10 by independent particles, moved to HSE06's gap, without excitons, local fields, phonons or spin–orbit coupling", "program": "dft", "known_error": "In our tests on 54 crystals with direct gaps over 1.2 eV, it missed the refractive index measured below the gap by 3% on average, while Abbe numbers were about a quarter too high, and absorption near the edge was often only half the measured."}, "notes": ["The onsets rest on HSE06's gap, which is too narrow in such halides, and leave out excitons, which lower a real edge and so take back part of that error. In our tests on five, that gap lay from 1.5 eV under the measured edge of absorption to 0.3 above it.", "Coordinates of k are in the reciprocal axes of the conventional cell.", "The remaining notes are on the crystal's structure and ground state.", "The gap of a halide in r²SCAN+rVV10 is typically 25 to 35% too narrow, by our tests."], "caution": "The crystal's structure or ground state is in some doubt; see the notes after the results.", "structure": {"cell": {"a": 11.044, "b": 6.628, "c": 5.572, "beta": 106.32}, "sites": [["Sn", "4a", 0, 0.217, 0], ["B", "4a", 0.2606, 0.309, -0.1227], ["F", "4a", 0.0541, 0.0404, 0.3234], ["F", "4a", 0.1512, 0.6354, 0.197], ["F", "4a", 0.2256, 0.2219, 0.0826], ["F", "4a", 0.3329, 0.5163, 0.4746], ["F", "4a", 0.3344, 0.1762, -0.2096]], "relaxed_in": "r²SCAN+rVV10", "starting_structure": "a calculated one from the Alexandria database"}, "values": {"refractive_index_at_long_wavelengths": 1.58, "electronic_permittivity": 2.49, "refractive_index_at_589_nm": 1.6, "refractive_index_at_589_nm_by_polarisation": {"along b": 1.59, "nearly perpendicular to the bc plane": 1.59, "at 6° from c": 1.62}, "birefringence_at_long_wavelengths": 0.025, "birefringence_at_589_nm": 0.029, "abbe_number": 36, "onset_of_direct_absorption_at_1_per_μm_eV": 6.1, "onset_above_band_gap_eV": 0.24, "onset_of_direct_absorption_at_10_per_μm_eV": 6.16, "direct_absorption_at_589_nm_per_μm": 0, "efficiency_of_an_ideal_solar_cell_0.5_μm_thick_by_direct_absorption_percent": 0.0}, "ground_state": {"method": "r²SCAN+rVV10", "program": "dft", "energy_above_hull_meV_per_atom": 0, "magnetic_order": "none"}, "notes_on_the_results": {"notes": ["Every transition is moved up by 0.76 eV, which makes the least direct gap 6.09 eV, as in HSE06. The band gap in HSE06 is 5.86 eV, and without phonons nothing is absorbed between the two.", "The transition across r²SCAN+rVV10's least direct gap, at the zone-boundary point k = (1, 0, 0), is weak: its Kane energy 2|p|²/m is 0.11 eV, as a mean over polarisations. The first transition at that point whose mean Kane energy is 1 eV or more lies 0.20 eV higher. But absorption is strong just above that gap, so the transition across the least direct gap doesn't describe the edge.", "Some polarisation reaches 1 per μm at 6.09 eV, and at 6.17 eV all of them do, a spread of 0.08 eV. The first polarisation lies perpendicular to the ab plane and the last along a, 89° apart.", "Up to 13 eV, the mean ε₂, smoothed by 0.1 eV, has peaks of 4.2 at 6.4 eV, 3.2 at 7.7 eV and 1.6 at 9.9 eV.", "Spin–orbit coupling, which is left out, narrows the band gap by 0.06 eV, but hardly changes the least direct one.", "The remaining notes are on the crystal's structure and ground state.", "The crystal's relaxation moved far from the starting structure.", "The crystal's strongest bonds, judged by their lengths, formed chains before its relaxation, and now form a three-dimensional network."]}, "run_times": {"this_property": ["HSE06 single point with band energies (14 atoms, 36 k-points, bands at 3 k-points): 19 s on 16 vCPUs (AMD EPYC).", "r²SCAN+rVV10 single point with independent-particle optics (14 atoms, 105 k-points, 95 bands, k·p interpolation between the k-points): 43 s on 4 vCPUs (AMD EPYC).", "r²SCAN+rVV10 single point with independent-particle optics (14 atoms, 105 k-points, 1 k-point for the optics, 27 empty bands): 34 s on 4 vCPUs (AMD EPYC).", "Together these used 10 vCPU-minutes."]}}